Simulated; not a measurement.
{"material": "amorphous B₅₄Mg₃₄Si₁₂ oxide", "family": "silicate glasses and oxynitrides", "design": {"base": "B", "second": "Mg", "second_percent": 34, "third": "Si", "third_percent": 12, "fourth": null, "fourth_percent": 0, "nitrogen": 0}, "nominal_atomic_percent": {"B": 22.59, "Mg": 14.23, "O": 58.16, "Si": 5.02}, "method": "The learned potential PET-MAD-S 1.6 cooled 6 melts of about 99 atoms (starting temperature 2600 to 3300 K) at 73 to 92 K/ps, with its pressure corrected to DFT's, to 45% of their starting temperature, and then to 300 K in a few ps. r²SCAN+rVV10 then relaxed each glass's atoms and volume at 0 K. Springs kept the hot anions from pairing. So fast a quench leaves more disorder than a real glass has, and the composition may really crystallise or unmix. VASP then calculated the cells in r²SCAN+rVV10 at one k-point, without spin. A cell counts as relaxed if no force is over 0.15 eV/Å. A learned potential proposes how the ions follow a strain or a field, and directions in which it slides are pinned. That can leave one cell's modulus a fifth too high. The moduli are Voigt's averages, an upper bound. Neighbours are counted within 1.32 times the cation's usual distance to its three nearest anions, and their means are over the cations. The mean bond length averages each kind of bond's median. The formation energy is from the elements' crystals and molecules, whose runs had their own cutoff and k-meshes, with no correction. The electrons' responses are plain r²SCAN's. The spectrum is of independent electrons on a finer mesh, with the empty bands raised by HSE06's shift. Tauc's line is fitted where α is 30,000 to 200,000 per cm, and no gap is given where it ends well below the cells' lowest transitions. The index is at 633 nm, from ε∞ in a finite field, with that spectrum's dispersion.", "check_against_measurements": {"summary": "Against measurements on dense films and bulk glasses of oxides and oxynitrides, this method's mean error, and its root-mean-square error in a change, were: density 1% low and 5% (45 cases); Young's modulus 18% low and 21% (29 cases); index 1% high and 3% (34 cases); dielectric constant κ 3% low and 37% (76 cases); Tauc gap 13% low and 23% (31 cases, and 1 with no value). Over amorphous materials of all sorts, they were 1% high and 2% for 50 bond lengths, and 1% high and 13% for 53 coordination numbers. No formation energy or thermal conductivity was compared.", "properties": {"density": {"bar": "met", "least_change_taken_as_resolved": "12%"}, "Young's modulus": {"bar": "missed, with an error in a change of 21% (23% among films), against a bar of 11% and 64% for predicting no change", "least_change_taken_as_resolved": "26%"}, "refractive index": {"bar": "missed, with an error in a change of 4.1% among films, against a bar of 3.5% and 19% for predicting no change", "least_change_taken_as_resolved": "7%"}, "dielectric constant κ": {"bar": "missed, with an error in a change of 37% (45% among films), against a bar of 15% and 90% for predicting no change", "least_change_taken_as_resolved": "57%"}, "Tauc gap": {"bar": "missed, with an error in a change of 23%, against a bar of 9% and 39% for predicting no change", "least_change_taken_as_resolved": "26%"}, "mean bond length": {"bar": "missed, with an error in a change of 2.7% among films, against a bar of 2% and 22% for predicting no change", "least_change_taken_as_resolved": "4%"}, "mean coordination number": {"bar": "missed, with an error in a change of 13% (15% among films), against a bar of 10% and 69% for predicting no change", "least_change_taken_as_resolved": "17%"}}}, "density_g_per_cm3": {"mean": 2.4, "standard_error": 0.042, "cells": 6}, "youngs_modulus_gpa": {"mean": 69.815, "standard_error": 5.24, "cells": 5}, "refractive_index": {"mean": 1.554, "standard_error": 0.009, "cells": 4}, "static_dielectric_constant": {"mean": 5.522, "standard_error": 0.19, "cells": 4}, "tauc_gap_ev": {"mean": 6.656, "standard_error": 0.073, "cells": 4}, "mean_coordination": {"mean": 3.839, "standard_error": 0.038, "cells": 6}, "mean_bond_length_angstrom": {"mean": 1.693, "standard_error": 0.005, "cells": 6}, "formation_energy_ev_per_atom": {"mean": -2.733, "standard_error": 0.004, "cells": 6}, "reuss_lower_bound_on_youngs_modulus_gpa": 57.81, "neighbours": {"B": {"O": {"number": 3.09, "median_distance_angstrom": 1.378}}, "Mg": {"O": {"number": 4.976, "median_distance_angstrom": 2.025}}, "O": {"B": {"number": 1.2, "median_distance_angstrom": 1.378}, "Mg": {"number": 1.212, "median_distance_angstrom": 2.025}, "Si": {"number": 0.348, "median_distance_angstrom": 1.623}}, "Si": {"O": {"number": 4.0, "median_distance_angstrom": 1.623}}}, "spectrum": {"note": "Near and below the gap it includes the defect states that so fast a quench leaves.", "photon_energy_ev": [5.7, 6.2, 6.7, 7.2, 7.7, 8.2, 8.7, 9.2, 9.7], "epsilon_2": [0.004, 0.014, 0.032, 0.099, 0.213, 0.42, 0.703, 1.099, 1.584]}, "notes_on_the_results": {"remarks": ["Cell 5 gave no elastic constants. They came out unstable, which this method's noise can cause.", "HSE06's highest filled and lowest empty levels at Γ, which may be a defect's, lie 5.82, 6.03, 6.35, 5.50 eV apart in the cells. It puts the six levels on each side of the gap 1.16 eV further apart, on average, than r²SCAN does.", "Tauc's line is fitted to the cells' mean r²SCAN spectrum of independent electrons, raised by that much, where α is 30,000 to 200,000 cm⁻¹. α first reaches 10,000 cm⁻¹ at 6.85 eV and 100,000 cm⁻¹ at 8.30 eV.", "The cells' own indices are 1.555, 1.562, 1.569, 1.529, and those cells' mean density is 2.429 g/cm³."]}, "run_times": ["melt and quench on the learned potential PET-MAD-S 1.6 (with VASP's single points, to correct its pressure), 6 runs (98 to 103 atoms): 4,554 to 5,441 s each on 4 vCPUs (AMD EPYC).", "r²SCAN+rVV10 relaxation in VASP, 6 runs (98 to 103 atoms): 169 to 595 s each on 16 vCPUs (AMD EPYC, Intel Xeon).", "r²SCAN response to a field in VASP, 4 runs (98 atoms): 343 to 894 s each on 16 vCPUs (AMD EPYC, Intel Xeon).", "r²SCAN+rVV10 force constants in VASP, 4 runs (98 atoms): 319 to 505 s each on 16 vCPUs (AMD EPYC, Intel Xeon).", "r²SCAN+rVV10 elastic constants in VASP, 5 runs (98 to 103 atoms): 552 to 757 s each on 16 vCPUs (AMD EPYC, Intel Xeon).", "HSE06 levels in VASP, 4 runs (98 atoms): 77 to 117 s each on 16 vCPUs (AMD EPYC, Intel Xeon).", "r²SCAN optical spectrum in VASP, 4 runs (98 atoms): 221 to 374 s each on 16 vCPUs (AMD EPYC, Intel Xeon).", "r²SCAN+rVV10 elastic constants in VASP, with no result: 684 s on 16 vCPUs (AMD EPYC)."]}